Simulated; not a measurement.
{"formula": "Sr2NbN3", "space_group": "C2/c", "property": "lattice thermal conductivity", "of": {"temperature_K": 300}, "method": {"name": "the phonons' Boltzmann equation with three-phonon, four-phonon and isotope scattering, and wave-like tunnelling between branches, on forces from r²SCAN", "program": "The DFT code, phono3py 4.13 and FourPhonon 1.3, with our own scripts for the force constants", "known_error": "In our test of r²SCAN near 300 K on 44 crystals that are bonded in three dimensions, it lay typically 13% above single crystals' measured values and 50% above polycrystals', and one in ten was off by a factor of 2."}, "notes": ["The crystal is taken as perfectly ordered, and any mixing of its elements on one kind of site, as in a solid solution, would usually lower the conductivity, and greatly if their masses differ widely.", "The conductivity is a mean over directions, for the perfect lattice as it is at 0 K, whether or not that survives to this temperature.", "The force constants were fitted to the forces in 70 randomly displaced supercells, with Born charges found by perturbation theory with r²SCAN.", "The strongest bonds set the cubic forces' share, which says little of a loosely held atom.", "The carriers' medians are weighted by the heat that each mode carries, and that of the free path needn't be the product of the other two. These medians follow whichever modes still carry the heat, so more scattering can raise them.", "Branches are counted from the lowest at each wavevector.", "The phonons' mesh has 270 wavevectors, and a listed mode's share of the heat is that of all its equivalent wavevectors together. The modes nearest Γ also stand for the longer waves that the mesh misses, so their shares, and those of the lowest frequencies, depend on the mesh.", "Tunnelling between branches is in the conductivity, and is left out of the shares of the heat and of the medians.", "The grains' walls are taken to scatter every phonon. The values by axis within one grain have the bulk crystal's tunnelling.", "An element's sites are numbered in the order in which the structure lists them.", "Wavevectors q are in the reciprocal axes of the conventional cell.", "The remaining notes are on the crystal's structure and ground state.", "The gap in r²SCAN is typically 20 to 30% too narrow, by our tests."], "caution": "The crystal's structure or ground state is in some doubt; see the notes after the results.", "structure": {"cell": {"a": 6.022, "b": 11.237, "c": 12.567, "beta": 92.53}, "sites": [["Sr", "8f", 0.2301, 0.1157, 0.4227], ["Sr", "8f", 0.2414, 0.2017, 0.8578], ["Nb", "8f", 0.2333, 0.4987, 0.3368], ["N", "4e", 0, 0.5874, 0.25], ["N", "4e", 0, 0.998, 0.25], ["N", "8f", 0.1669, 0.338, 0.3749], ["N", "8f", 0.2097, 0.0929, 0.0406]], "relaxed_in": "r²SCAN", "starting_structure": "a calculated one from the Materials Project"}, "values": {"conductivity_W_per_m_K": 2.2, "conductivity_by_axis_W_per_m_K": {"a": 2.5, "b": 2.1, "c": 2.1}, "isotopically_pure_conductivity_W_per_m_K": 2.2, "conductivity_in_100_nm_grains_W_per_m_K": 1.8, "conductivity_by_axis_within_one_100_nm_grain_W_per_m_K": {"a": 2.0, "b": 1.7, "c": 1.7}, "frequency_below_which_heat_is_carried_in_100_nm_grains_cm-1": {"50%": 62, "90%": 280}, "percent_of_heat_by_the_lowest_three_branches_in_100_nm_grains": 49, "lattice_thermal_diffusivity_mm2_per_s": 1.2, "isochoric_heat_capacity_MJ_per_m3_K": 1.9, "heat_carriers": {"median_free_path_nm": 18, "median_speed_km_per_s": 2.5, "median_lifetime_ps": 6.8, "percent_of_heat_capacity_that_carries_half_the_heat": 0.8}, "frequency_below_which_heat_is_carried_cm-1": {"50%": 49, "90%": 226}, "percent_of_heat_by_frequency_cm-1": {"0 to 50": 50, "50 to 100": 28, "100 to 150": 9, "150 to 200": 2, "200 to 250": 2, "250 to 300": 2, "300 to 350": 2, "over 350": 4}, "percent_of_heat_by_branch": {"1": 18, "2": 26, "3": 15, "4": 7, "5": 6, "6": 2, "7 to 72": 26}, "modes_that_carry_the_most_heat": [{"branch": 3, "at": "q = (0, 1/5, 0)", "equivalent_wavevectors": 2, "frequency_cm-1": 33, "speed_km_per_s": 5.5, "lifetime_ps": 24, "percent_of_heat": 4.2}, {"branch": 3, "at": "q = (1/9, 0, 0)", "equivalent_wavevectors": 2, "frequency_cm-1": 31, "speed_km_per_s": 4.7, "lifetime_ps": 28, "percent_of_heat": 3.7}, {"branch": 2, "at": "q = (1/9, 0, 0)", "equivalent_wavevectors": 2, "frequency_cm-1": 18, "speed_km_per_s": 3.2, "lifetime_ps": 58, "percent_of_heat": 3.5}, {"branch": 1, "at": "q = (1/9, 1/5, 0)", "equivalent_wavevectors": 4, "frequency_cm-1": 24, "speed_km_per_s": 3.1, "lifetime_ps": 27, "percent_of_heat": 2.8}, {"branch": 2, "at": "q = (1/9, 1/5, 0)", "equivalent_wavevectors": 4, "frequency_cm-1": 27, "speed_km_per_s": 3.0, "lifetime_ps": 26, "percent_of_heat": 2.4}, {"branch": 1, "at": "q = (0, 0, 1/3)", "equivalent_wavevectors": 2, "frequency_cm-1": 25, "speed_km_per_s": 2.8, "lifetime_ps": 25, "percent_of_heat": 1.9}, {"branch": 2, "at": "q = (0, 1/5, 0)", "equivalent_wavevectors": 2, "frequency_cm-1": 18, "speed_km_per_s": 2.9, "lifetime_ps": 38, "percent_of_heat": 1.8}, {"branch": 3, "at": "q = (1/9, 1/5, 0)", "equivalent_wavevectors": 4, "frequency_cm-1": 41, "speed_km_per_s": 4.4, "lifetime_ps": 8.9, "percent_of_heat": 1.8}], "heat_capacity_weighted_anharmonic_linewidth_percent_of_frequency": 2.7, "cubic_forces_at_classical_thermal_displacements_percent_of_harmonic": 14, "four_phonon_percent_of_heat_carrying_phonons_scattering": 8, "tunnelling_percent_of_conductivity": 18}, "ground_state": {"method": "r²SCAN", "program": "dft", "energy_above_hull_meV_per_atom": 0, "magnetic_order": "none"}, "notes_on_the_results": {"notes": ["The conductivity would be 8% higher without four-phonon scattering, and unchanged in the relaxation-time approximation.", "Our own correction for the longest sound waves, which phono3py's mesh samples poorly, gives 12% of the conductivity.", "Tunnelling isn't calculated again for the mean values without four-phonon scattering, with one isotope of each element and in grains, but is held at 0.40 W/(m K).", "By the fitted force constants, the lowest optical mode at Γ is 51 cm⁻¹, moving the atoms mostly along a, with 51% of its kinetic energy on Sr (36% on Sr1 and 15% on Sr2), 34% on Nb and 15% on N; and the lowest mode of the waves that double the cell, at q = (0, 0, 1/2), is 35 cm⁻¹, moving the atoms mostly along a, with 56% of its kinetic energy on Sr (31% on Sr1 and 25% on Sr2), 31% on Nb and 13% on N. Under 40 cm⁻¹ the fit can be off by tens of cm⁻¹, and can hide a weak instability.", "A separate calculation of its harmonic spectrum, by frozen waves, found no imaginary mode at its own wavevectors.", "The remaining notes are on the crystal's structure and ground state.", "Learned potentials relaxed some other structures of this formula and put them higher, and DFT didn't calculate them, so one may still be lower."]}, "run_times": {"this_property": ["Drawing of randomly displaced supercells: 3 s on 4 vCPUs (AMD EPYC).", "r²SCAN single point, 66 runs: from 11 s (96 atoms, 2 k-points) to 40 s (120 atoms, 6 k-points) on 16 vCPUs, summing to 19 min.", "r²SCAN single point, 8 runs (72 atoms, 2 k-points): 18 to 28 s each on 4 vCPUs (AMD EPYC), summing to 3.2 min.", "r²SCAN DFPT permittivity and Born charges with their ground state (24 atoms, 40 k-points, further k-points of its own for the field's response): 37 s on 16 vCPUs (AMD EPYC).", "phono3py and FourPhonon, phonon Boltzmann transport with three-phonon scattering and randomly sampled four-phonon processes, after a fit of force constants to given forces (24 atoms, 270 three-phonon q-points): 6.3 min on 16 vCPUs (AMD EPYC).", "Together these used 7.0 vCPU-hours."]}}